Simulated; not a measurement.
{"material": "amorphous SiO₂/largely crystalline HfO₂ with an oxide layer of Rb, at 10.9×10¹⁴ cations/cm²", "family": "thinner and thicker dipole layers between amorphous silica and largely crystalline hafnia", "design": {"dopant": "Rb", "codopant": null, "share": 50, "cations": 12}, "added_cations_1e14_per_cm2": {"Rb": 10.88}, "method": "Learned potentials made this structure. NEP89 quenched the two films, and PET-MAD relaxed them, and then, with every mass set to 25 u, melted the middle of the stack at 5000 K, held it at 3200 K for 4.5 ps, cooled it to 1400 K in 9 ps and then to 100 K, and relaxed it. r²SCAN at 500 eV (PAW, Γ point, dipole correction) then relaxed it for up to 12 steps, towards 0.12 eV/Å. Atoms tagged 0 stayed where the potentials put them, and those tagged 2 moved as one body. The undoped stacks' and crystalline oxides' values were calculated beforehand in the DFT code, with the same PAW files. A threshold shift is the vacuum step of a blank, which is the same stack with a layer of HfO₂, less this stack's. The blank's layer has as many cations as this one. What HSE06 adds to the blank is taken from a blank with eight. No cell was tested for whether bonds still join the silica to the hafnia.", "check_against_measurements": "At this dose the method failed its check. With La, Al and Y, mean shifts from the blank were 0.37 V off, where predicting no shift gives 0.29, though the three came out in the measured order. From the stack with no layer, which wasn't the check's zero, they were 0.20 V off. The measured values were interpolated or scaled from other doses, and the other elements and quantities are unchecked at this one. No measured shift was compared for Rb.", "limits": "There is no silicon channel, gate metal or fixed charge, and the layer was put at the interface by hand. The potentials have no explicit long-range electrostatics. PET-MAD's energies favour large dipoles more than r²SCAN's do, so it probably exaggerates differences between layers. The slab's free faces can set its gap. The melt's height is fixed by an assumed volume for each oxide, which the added thickness mostly repeats.", "note": "This is one small glass. Its step scatters from glass to glass by 0.6 to 1.2 V, depending on the layer, so only the mean of many is a prediction. A state's shares are as the DFT code divides it among the atoms, and another division would give other shares.", "zero_of_the_shifts": "The blank only adds HfO₂ to HfO₂, which should shift nothing, yet its vacuum step lies 0.41 ± 0.05 V from that of the stack with no layer, for an unknown cause. So the zero of these shifts is unsure by about that much, and those from the blank were mostly more negative than the measured ones.", "threshold_shift_of_all_cells_V": {"mean": -2.973, "standard_error": 0.124, "cells": 98, "mean_from_the_stack_with_no_layer": -2.576}, "r2SCAN": {"vacuum_step_hafnia_less_silica_eV": 2.955, "slab_gap_eV": 1.223, "highest_filled_state_shares": {"Si": 0.0, "O": 0.95, "Hf": 0.05, "Rb": 0.0}, "lowest_empty_state_shares": {"Si": 0.32, "O": 0.66, "Hf": 0.0, "Rb": 0.02}, "threshold_shift_V": -4.709, "largest_force_left_eV_per_angstrom": 0.578, "dopants": {"Rb": {"effective_coordination_number": 4.8, "oxygen_bond_angstrom": 2.821, "share_of_its_oxygens_on_Si": 0.54, "share_of_its_oxygens_on_Hf": 0.49}}, "Si_O_Si_bridges": 45, "oxygens_on_one_Si": 6, "O_O_bonds": 0}, "structure_from_the_learned_potentials": {"cell_angstrom": [10.5, 10.5, 31.0], "elements": "Si O O O O O O O O O Si O Si O O Si Si Si O O O O Si O O O O O Si O O Si O O O Si Si O O O O O O O O Si O Si O O Si Si Si O Si Si Si Si O O Si O O Si O O O Si O O Si O O O Hf Hf Hf O O Hf Hf O O O O Hf O O O Hf O O Hf O O O Hf O O Hf Hf Hf O Hf O O O O Hf O Hf O O O Hf Hf O O O O Hf O Hf O Hf O O O O Hf O O O O O O O Hf O O O O Hf Hf Rb Rb O Rb O O Rb Rb Rb O Rb Rb Rb Rb Rb Rb O O", "tags": "101111111000101100001001001001001111110001001000101111111000110011000111211211111111222211121212121221211221222221112122212122121222112111211222111111111111111111", "positions_angstrom": [[8.411, 6.315, 11.248], [1.604, 3.578, 8.694], [9.072, 1.51, 9.873], [3.62, 3.618, 10.385], [10.029, 6.417, 11.619], [4.181, 2.536, 12.642], [6.197, 3.044, 11.018], [7.109, 7.28, 11.552], [8.242, 2.304, 12.575], [5.848, 6.997, 9.056], [1.526, 3.075, 7.16], [8.261, 9.441, 5.429], [7.222, 3.475, 12.249], [1.726, 1.472, 7.095], [0.769, 7.912, 9.844], [1.026, 6.809, 10.975], [8.939, 3.014, 6.075], [4.393, 4.19, 7.102], [9.164, 0.213, 7.552], [5.529, 4.785, 6.044], [4.473, 1.076, 10.469], [5.599, 0.946, 6.258], [9.341, 0.075, 5.935], [9.582, 0.2, 12.364], [7.541, 5.536, 7.614], [2.897, 3.779, 6.497], [6.322, 3.758, 13.548], [0.413, 10.182, 5.673], [8.28, 0.438, 8.873], [4.153, 3.863, 14.924], [4.138, 5.215, 8.335], [7.196, 8.347, 6.062], [1.84, 5.583, 10.19], [8.547, 9.73, 9.98], [0.653, 10.498, 10.267], [9.308, 1.419, 13.574], [1.469, 9.329, 9.519], [3.974, 8.694, 13.341], [1.435, 9.415, 7.913], [3.192, 10.084, 6.025], [8.231, 4.339, 5.372], [0.112, 2.274, 13.798], [5.116, 2.912, 7.798], [6.744, 0.899, 8.588], [8.524, 6.543, 9.643], [7.1, 5.345, 6.054], [7.702, 2.66, 7.099], [7.386, 6.855, 8.557], [5.508, 9.14, 10.541], [7.171, 6.848, 5.374], [2.845, 4.584, 9.361], [5.688, 7.522, 10.67], [4.641, 2.561, 11.097], [8.016, 4.815, 11.704], [4.375, 10.085, 9.854], [9.641, 0.227, 10.786], [5.042, 2.836, 14.076], [1.708, 10.411, 6.656], [7.702, 8.119, 7.591], [9.097, 1.572, 5.284], [3.512, 7.313, 12.785], [1.938, 7.304, 12.18], [4.488, 10.1, 8.254], [6.295, 1.896, 7.396], [2.947, 9.396, 10.16], [8.606, 0.666, 14.774], [5.653, 8.899, 6.079], [4.717, 10.113, 6.645], [10.487, 3.394, 6.586], [2.753, 5.315, 16.385], [3.958, 5.48, 15.283], [4.466, 6.826, 11.451], [4.692, 6.027, 25.716], [0.992, 5.953, 22.12], [5.06, 5.841, 20.501], [6.13, 9.53, 24.189], [5.34, 2.538, 20.343], [4.439, 5.549, 18.63], [4.034, 3.927, 21.004], [7.778, 0.812, 21.664], [1.928, 7.772, 21.566], [1.448, 2.513, 21.905], [8.866, 2.46, 21.453], [6.394, 5.993, 22.06], [2.25, 6.029, 25.665], [0.88, 2.529, 24.184], [9.942, 9.529, 25.716], [5.016, 0.78, 23.898], [3.349, 6.322, 21.343], [3.081, 4.148, 18.102], [4.382, 2.57, 18.46], [10.265, 7.779, 23.901], [5.102, 9.724, 20.301], [5.017, 7.778, 23.903], [4.538, 10.162, 18.409], [10.266, 4.28, 23.9], [2.895, 0.863, 17.973], [2.25, 2.53, 25.657], [4.15, 1.035, 21.039], [8.796, 4.278, 25.293], [6.133, 2.529, 24.194], [8.009, 4.356, 21.417], [9.942, 6.028, 25.716], [7.672, 7.826, 21.391], [6.351, 2.482, 22.112], [5.016, 4.278, 23.902], [2.292, 0.777, 23.702], [8.374, 7.613, 19.488], [0.881, 6.03, 24.19], [2.25, 9.533, 25.663], [3.544, 4.277, 25.29], [7.501, 2.532, 25.672], [7.544, 4.274, 23.709], [5.811, 7.783, 20.155], [2.169, 4.424, 21.504], [9.884, 6.336, 19.422], [7.544, 0.784, 23.709], [6.627, 0.861, 19.94], [7.543, 7.779, 23.708], [4.691, 9.528, 25.714], [3.544, 0.777, 25.288], [2.024, 2.587, 17.327], [6.13, 6.028, 24.192], [6.468, 4.255, 20.05], [3.545, 7.777, 25.291], [7.501, 9.532, 25.663], [6.26, 9.612, 22.059], [2.294, 4.28, 23.704], [1.05, 9.59, 22.109], [8.795, 7.778, 25.292], [9.944, 2.528, 25.713], [10.265, 0.778, 23.898], [8.73, 9.596, 21.366], [1.707, 4.54, 19.51], [4.691, 2.526, 25.716], [5.201, 6.326, 15.703], [1.749, 0.631, 19.567], [2.255, 0.621, 21.503], [7.501, 6.03, 25.665], [0.895, 7.608, 19.927], [8.883, 6.204, 21.593], [2.293, 7.778, 23.708], [0.881, 9.529, 24.188], [8.796, 0.778, 25.292], [2.711, 7.675, 17.979], [5.005, 9.012, 15.9], [3.319, 9.149, 20.981], [9.976, 9.694, 19.02], [10.072, 6.505, 17.498], [2.183, 10.15, 16.659], [10.387, 8.703, 15.664], [6.749, 1.527, 17.055], [6.552, 10.14, 13.032], [5.306, 1.45, 14.748], [9.488, 4.01, 9.321], [10.346, 2.472, 19.196], [1.774, 4.018, 12.853], [2.428, 0.5, 14.061], [0.144, 4.209, 16.079], [7.051, 5.87, 17.596], [9.02, 4.548, 19.639], [3.357, 6.062, 13.822]]}, "structure_after_r2SCAN": {"cell_angstrom": [10.5, 10.5, 31.0], "elements": "Si O O O O O O O O O Si O Si O O Si Si Si O O O O Si O O O O O Si O O Si O O O Si Si O O O O O O O O Si O Si O O Si Si Si O Si Si Si Si O O Si O O Si O O O Si O O Si O O O Hf Hf Hf O O Hf Hf O O O O Hf O O O Hf O O Hf O O O Hf O O Hf Hf Hf O Hf O O O O Hf O Hf O O O Hf Hf O O O O Hf O Hf O Hf O O O O Hf O O O O O O O Hf O O O O Hf Hf Rb Rb O Rb O O Rb Rb Rb O Rb Rb Rb Rb Rb Rb O O", "tags": "101111111000101100001001001001001111110001001000101111111000110011000111211211111111222211121212121221211221222221112122212122121222112111211222111111111111111111", "positions_angstrom": [[8.405, 6.439, 11.251], [1.604, 3.578, 8.694], [9.095, 1.437, 9.874], [3.647, 3.616, 10.373], [10.02, 6.52, 11.631], [4.202, 2.679, 12.73], [6.195, 3.117, 11.081], [7.131, 7.451, 11.505], [8.462, 2.559, 12.377], [5.848, 6.997, 9.056], [1.526, 3.075, 7.16], [8.261, 9.441, 5.429], [7.244, 3.585, 12.269], [1.726, 1.472, 7.095], [0.875, 7.82, 9.792], [1.063, 6.792, 11.019], [8.939, 3.014, 6.075], [4.393, 4.19, 7.102], [9.164, 0.213, 7.552], [5.529, 4.785, 6.044], [4.48, 1.146, 10.526], [5.599, 0.946, 6.258], [9.341, 0.075, 5.935], [9.227, 0.094, 12.333], [7.541, 5.536, 7.614], [2.897, 3.779, 6.497], [6.446, 3.716, 13.643], [0.413, 10.182, 5.673], [8.28, 0.438, 8.873], [4.376, 4.078, 15.072], [4.138, 5.215, 8.335], [7.196, 8.347, 6.062], [1.832, 5.528, 10.259], [8.493, 9.666, 9.895], [0.577, 10.343, 10.365], [9.372, 1.503, 13.353], [1.47, 9.289, 9.533], [4.036, 8.72, 13.276], [1.435, 9.415, 7.913], [3.192, 10.084, 6.025], [8.231, 4.339, 5.372], [0.376, 1.949, 13.203], [5.116, 2.912, 7.798], [6.744, 0.899, 8.588], [8.52, 6.518, 9.634], [7.1, 5.345, 6.054], [7.702, 2.66, 7.099], [7.386, 6.855, 8.557], [5.523, 9.226, 10.51], [7.171, 6.848, 5.374], [2.845, 4.576, 9.401], [5.703, 7.614, 10.632], [4.642, 2.64, 11.188], [7.912, 5.007, 11.783], [4.377, 10.171, 9.871], [9.548, 0.104, 10.792], [5.081, 2.946, 14.174], [1.708, 10.411, 6.656], [7.702, 8.119, 7.591], [9.097, 1.572, 5.284], [3.564, 7.338, 12.719], [1.966, 7.343, 12.191], [4.488, 10.1, 8.254], [6.295, 1.896, 7.396], [2.941, 9.494, 10.154], [8.644, 1.085, 14.678], [5.653, 8.899, 6.079], [4.717, 10.113, 6.645], [10.487, 3.394, 6.586], [2.916, 5.864, 16.24], [4.192, 5.767, 15.218], [4.456, 6.904, 11.332], [4.501, 7.057, 25.732], [0.812, 6.973, 22.095], [4.895, 6.858, 20.488], [5.94, 10.56, 24.205], [5.228, 3.533, 20.358], [4.275, 6.607, 18.57], [3.822, 4.926, 20.792], [7.628, 1.825, 21.713], [1.798, 8.808, 21.617], [1.317, 3.527, 21.862], [8.686, 3.504, 21.561], [6.182, 6.991, 22.064], [2.059, 7.059, 25.681], [0.689, 3.559, 24.2], [9.752, 10.559, 25.732], [4.825, 1.81, 23.914], [3.193, 7.312, 21.356], [3.025, 5.014, 18.194], [4.291, 3.464, 18.431], [10.074, 8.809, 23.917], [4.934, 10.742, 20.339], [4.826, 8.808, 23.918], [4.412, 11.097, 18.398], [10.075, 5.31, 23.916], [2.755, 1.754, 17.923], [2.059, 3.56, 25.673], [4.018, 2.058, 21.058], [8.605, 5.308, 25.309], [5.942, 3.559, 24.21], [7.814, 5.377, 21.491], [9.752, 7.058, 25.732], [7.427, 8.877, 21.476], [6.174, 3.533, 22.114], [4.825, 5.308, 23.918], [2.101, 1.807, 23.718], [8.133, 8.647, 19.571], [0.69, 7.06, 24.206], [2.059, 10.563, 25.678], [3.353, 5.307, 25.306], [7.31, 3.562, 25.688], [7.353, 5.304, 23.725], [5.602, 8.796, 20.194], [2.004, 5.454, 21.501], [9.672, 7.431, 19.659], [7.353, 1.814, 23.725], [6.495, 1.863, 19.963], [7.352, 8.809, 23.724], [4.5, 10.558, 25.729], [3.353, 1.807, 25.303], [1.878, 3.523, 17.311], [5.939, 7.058, 24.208], [6.326, 5.277, 20.047], [3.354, 8.807, 25.307], [7.31, 10.562, 25.678], [6.088, 10.63, 22.069], [2.103, 5.31, 23.719], [0.896, 10.62, 22.12], [8.604, 8.808, 25.308], [9.753, 3.558, 25.729], [10.074, 1.808, 23.914], [8.562, 10.617, 21.434], [1.544, 5.546, 19.458], [4.5, 3.556, 25.732], [5.455, 6.642, 15.492], [1.651, 1.547, 19.543], [2.123, 1.623, 21.531], [7.31, 7.06, 25.68], [0.718, 8.7, 20.009], [8.672, 7.242, 21.651], [2.102, 8.808, 23.723], [0.69, 10.559, 24.204], [8.605, 1.808, 25.308], [2.22, 8.417, 17.943], [4.861, 9.347, 16.299], [3.182, 10.177, 21.048], [9.774, 10.698, 19.052], [9.938, 7.63, 17.698], [2.071, 10.982, 16.643], [10.308, 9.641, 15.785], [6.533, 2.177, 17.209], [6.539, 10.03, 13.341], [5.247, 1.533, 14.827], [9.798, 3.888, 9.992], [10.26, 3.387, 19.506], [1.64, 4.026, 14.526], [2.599, 0.491, 13.906], [-0.274, 5.263, 16.962], [6.983, 6.721, 17.709], [8.926, 5.58, 19.682], [3.562, 6.031, 13.668]]}, "run_times": ["melt and quench of 2 cells with the learned potential PET-MAD, 64 runs (162 atoms): 3,650 to 7,437 s each on 4 vCPUs (AMD EPYC).", "r²SCAN relaxation, 106 runs (162 atoms): 187 to 972 s each on 16 vCPUs (AMD EPYC, Intel Xeon).", "HSE06 single point, 4 runs (162 atoms): 448 to 1,031 s each on 16 vCPUs (AMD EPYC, Intel Xeon).", "r²SCAN relaxation (162 atoms): 435 s on 16 vCPUs (AMD EPYC)."]}